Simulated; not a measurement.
{"formula": "C14H20O3S", "space_group": "C2", "property": "refractive index and optical absorption", "method": {"name": "r²SCAN+rVV10 by independent particles, moved to HSE06's gap, without excitons, local fields, phonons or spin–orbit coupling", "program": "dft", "known_error": "In our tests on three crystals of molecules or rare-gas atoms the refractive index was 6 to 9% too high, partly because their relaxed cells are denser than the measured ones."}, "notes": ["Local fields, which are strong in a molecule or a molecular ion, would lower the index most along its bonds, and can halve the birefringence, though they hardly changed a carbonate's.", "The onsets rest on HSE06's gap, which is too narrow in such crystals, and leave out excitons, which lower a real edge and so take back much of that error, or reverse it. In our two tests, that gap lay 0.3 and 0.4 eV above the measured edge of absorption.", "Coordinates of k are in the reciprocal axes of the conventional cell.", "The remaining notes are on the crystal's structure and ground state.", "In a crystal of molecules, the gap in r²SCAN+rVV10 was typically 35 to 45% narrower than by G₀W₀ in our tests."], "structure": {"cell": {"a": 16.615, "b": 9.547, "c": 8.598, "beta": 89.25}, "sites": [["C", "4c", 0.0046, 0.0024, 0.245], ["C", "4c", 0.03, 0.1357, 0.1977], ["C", "4c", 0.0533, 0.8875, 0.2085], ["C", "4c", 0.0728, 0.9831, 0.6665], ["C", "4c", 0.1012, 0.1539, 0.114], ["C", "4c", 0.1022, 0.5753, 0.9537], ["C", "4c", 0.1156, 0.5774, 0.4079], ["C", "4c", 0.1252, 0.9037, 0.1266], ["C", "4c", 0.1292, 0.3347, 0.5155], ["C", "4c", 0.138, 0.5, 0.8187], ["C", "4c", 0.148, 0.0369, 0.078], ["C", "4c", 0.1497, 0.4887, 0.5378], ["C", "4c", 0.1882, 0.6068, 0.9051], ["C", "4c", 0.2402, 0.5088, 0.5482], ["H", "4c", -0.0073, 0.2261, 0.2249], ["H", "4c", 0.0345, 0.7839, 0.2459], ["H", "4c", 0.0505, 0.5643, 0.4009], ["H", "4c", 0.0904, 0.873, 0.6623], ["H", "4c", 0.0596, 0.6577, 0.9284], ["H", "4c", 0.0676, 0.02, 0.5465], ["H", "4c", 0.0641, 0.3202, 0.5138], ["H", "4c", 0.0918, 0.5179, 0.0608], ["H", "4c", 0.1211, 1.0436, 0.7187], ["H", "4c", 0.1292, 0.6878, 0.4282], ["H", "4c", 0.1205, 0.2569, 0.0757], ["H", "4c", 0.1545, 0.2698, 0.6072], ["H", "4c", 0.1435, 0.5467, 0.2977], ["H", "4c", 0.1635, 0.8149, 0.1013], ["H", "4c", 0.1541, 0.3903, 0.8329], ["H", "4c", 0.1539, 0.2983, 0.4042], ["H", "4c", 0.2005, 0.7066, 0.8496], ["H", "4c", 0.2324, -0.019, 0.5636], ["H", "4c", 0.2335, 0.9423, 0.3625], ["H", "4c", 0.255, 0.6179, 0.5728], ["O", "4c", 0.1081, 0.5411, 0.6765], ["O", "4c", 0.2236, 0.1722, 0.8581], ["O", "4c", 0.2409, 0.4224, 0.0996], ["S", "4c", 0.2366, 0.0572, 0.9652]], "relaxed_in": "r²SCAN+rVV10", "starting_structure": "a measured one from the Crystallography Open Database"}, "values": {"refractive_index_at_long_wavelengths": 1.65, "electronic_permittivity": 2.71, "refractive_index_at_589_nm": 1.67, "refractive_index_at_589_nm_by_polarisation": {"at 28° from c": 1.57, "along b": 1.69, "at 29° from a": 1.75}, "birefringence_at_long_wavelengths": 0.156, "birefringence_at_589_nm": 0.176, "abbe_number": 37, "onset_of_direct_absorption_at_1_per_μm_eV": 5.18, "onset_above_band_gap_eV": 0.1, "onset_of_direct_absorption_at_10_per_μm_eV": 5.58, "direct_absorption_at_589_nm_per_μm": 0, "efficiency_of_an_ideal_solar_cell_0.5_μm_thick_by_direct_absorption_percent": 0.0}, "ground_state": {"method": "r²SCAN+rVV10", "program": "dft", "energy_above_hull_meV_per_atom": 171, "magnetic_order": "none"}, "notes_on_the_results": {"notes": ["Every transition is moved up by 1.08 eV, which makes the least direct gap 5.17 eV, as in HSE06. The band gap in HSE06 is 5.08 eV, and without phonons nothing is absorbed between the two.", "The transition across r²SCAN+rVV10's least direct gap, at the zone-boundary point k = (0, 0, 0.5), is weak: its Kane energy 2|p|²/m is 0.10 eV, as a mean over polarisations. The first transition at that point whose mean Kane energy is 1 eV or more lies 0.44 eV higher.", "Some polarisation reaches 1 per μm at 5.17 eV, and at 5.55 eV all of them do, a spread of 0.38 eV. The first polarisation lies at 18° from a and the last at 17° from c, 89° apart.", "Up to 12 eV, the mean ε₂, smoothed by 0.1 eV, has peaks of 2.8 at 6.0 eV, 3.0 at 6.4 eV and 0.70 at 8.1 eV.", "The remaining notes are on the crystal's structure and ground state.", "Its volume ends 8% smaller than in the measured structure from which it began. The calculation leaves out thermal and zero-point expansion."]}, "run_times": {"this_property": ["HSE06 single point with band energies (76 atoms, 9 k-points, bands at 7 k-points): 46 s on 16 vCPUs (AMD EPYC).", "r²SCAN+rVV10 single point with independent-particle optics (76 atoms, 30 k-points, 273 bands, k·p interpolation between the k-points): 59 s on 16 vCPUs (AMD EPYC).", "r²SCAN+rVV10 single point with independent-particle optics (76 atoms, 30 k-points, 1 k-point for the optics, 111 empty bands): 41 s on 16 vCPUs (AMD EPYC).", "Together these used 39 vCPU-minutes."]}}